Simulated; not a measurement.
{"material": "amorphous SiO₂/largely crystalline HfO₂ with an oxide layer of 75% Ta and 25% Sn", "family": "dipole layers between amorphous silica and largely crystalline hafnia", "design": {"dopant": "Ta", "codopant": "Sn", "share": 25}, "added_cations_1e14_per_cm2": {"Sn": 1.81, "Ta": 5.44}, "method": "Learned potentials made this structure. NEP89 quenched the two films, and PET-MAD relaxed them, and then, with every mass set to 25 u, melted the middle of the stack at 5000 K, held it at 3200 K for 4.5 ps, cooled it to 1400 K in 9 ps and then to 100 K, and relaxed it. r²SCAN at 500 eV (PAW, Γ point, dipole correction) then relaxed it for up to 12 steps, towards 0.12 eV/Å. Atoms tagged 0 stayed where the potentials put them, and those tagged 2 moved as one body. The undoped stacks' and crystalline oxides' values were calculated beforehand in the DFT code, with the same PAW files. A threshold shift is the vacuum step of a blank, which is the same stack with a layer of HfO₂, less this stack's.", "check_against_measurements": "This method missed its check: for six elements, differences between mean shifts were 0.32 V off, where 0.25 was allowed and predicting no change gives 0.44. That supports a large change's direction, and not its size. The other quantities are unchecked. No measured shift was compared for Sn.", "limits": "There is no silicon channel, gate metal or fixed charge, and the layer was put at the interface by hand. The potentials have no explicit long-range electrostatics. PET-MAD's energies favour large dipoles more than r²SCAN's do, so it probably exaggerates differences between layers. The slab's free faces can set its gap. The melt's height is fixed by an assumed volume for each oxide, which the added thickness mostly repeats.", "note": "This is one small glass. Its step scatters from glass to glass by 0.6 to 1.2 V, depending on the layer, so only the mean of many is a prediction. A state's shares are as the DFT code divides it among the atoms, and another division would give other shares.", "zero_of_the_shifts": "The blank only adds HfO₂ to HfO₂, which should shift nothing, yet its vacuum step lies 0.26 ± 0.05 V from that of the stack with no layer, for an unknown cause. So the zero of these shifts is unsure by about that much, and those from the blank were mostly more negative than the measured ones. This layer's mean shift is negative from the blank and positive from the stack with no layer, so the calculation doesn't show which way it moves a threshold.", "threshold_shift_of_all_cells_V": {"mean": -0.155, "standard_error": 0.073, "cells": 118, "mean_from_the_stack_with_no_layer": 0.145}, "r2SCAN": {"vacuum_step_hafnia_less_silica_eV": 0.97, "slab_gap_eV": 0.613, "highest_filled_state_shares": {"Si": 0.0, "O": 0.95, "Hf": 0.05, "Ta": 0.0, "Sn": 0.0}, "lowest_empty_state_shares": {"Si": 0.05, "O": 0.56, "Hf": 0.0, "Ta": 0.01, "Sn": 0.38}, "threshold_shift_V": -2.991, "largest_force_left_eV_per_angstrom": 0.936, "dopants": {"Sn": {"effective_coordination_number": 3.9, "oxygen_bond_angstrom": 1.984, "share_of_its_oxygens_on_Si": 0.38, "share_of_its_oxygens_on_Hf": 0.5}, "Ta": {"effective_coordination_number": 4.58, "oxygen_bond_angstrom": 1.919, "share_of_its_oxygens_on_Si": 0.24, "share_of_its_oxygens_on_Hf": 0.64}}, "Si_O_Si_bridges": 41, "oxygens_on_one_Si": 14, "O_O_bonds": 0}, "structure_from_the_learned_potentials": {"cell_angstrom": [10.5, 10.5, 30.0], "elements": "Si O O Si O O Si O O O O O O O O O O O Si Si O Si O O O O Si Si O O Si O O Si Si O Si O Si Si O O O O Si Si O O O O O O O Si Si O O O Si Si Si O O Si O O O Si O O O Si O Hf Hf O Hf O O O Hf O O Hf O O O O O O Hf Hf Hf O O O O Hf O Hf Hf O O Hf Hf O O Hf O Hf Hf O Hf O Hf O Hf O O O O O Hf O O Hf O O O Hf O O O O O O O O O O O Hf O Hf Ta O O O O O O O O Sn O Sn O O O Ta Ta O O O O Ta O Ta O O Ta", "tags": "110110010111001001101111011001000100010100000111100100100011011010001010111222122112212221121211222211121221122221121111221122121121211221221112111111111111111111111111111", "positions_angstrom": [[4.048, 9.663, 11.675], [3.44, 6.638, 9.994], [6.627, 9.704, 5.572], [8.122, 10.295, 11.018], [10.326, 5.667, 9.926], [6.718, 4.893, 7.766], [4.509, 2.993, 8.479], [5.897, 2.887, 9.256], [7.6, 8.615, 7.863], [9.34, 10.221, 9.955], [5.86, 7.39, 9.665], [6.878, 9.684, 10.172], [5.556, 5.339, 5.428], [1.045, 4.351, 6.089], [4.087, 9.825, 10.049], [8.348, 3.036, 8.429], [1.243, 9.675, 5.702], [7.536, 4.323, 10.517], [5.918, 5.737, 13.167], [0.204, 8.68, 6.479], [4.506, 8.142, 11.907], [4.442, 1.858, 12.446], [4.154, 9.112, 18.893], [6.02, 5.204, 18.995], [4.457, 6.346, 7.548], [7.94, 1.343, 11.419], [4.802, 6.978, 10.816], [7.862, 9.688, 6.648], [9.864, 2.401, 6.392], [3.74, 3.436, 16.367], [4.021, 10.445, 8.588], [7.293, 3.114, 5.98], [2.915, 6.08, 5.455], [4.878, 2.586, 17.028], [3.371, 5.82, 8.611], [4.822, 3.277, 6.899], [7.117, 3.914, 9.009], [1.304, 0.194, 10.094], [1.555, 5.878, 6.345], [9.774, 6.974, 10.63], [3.652, 4.265, 9.028], [3.831, 10.454, 5.468], [1.917, 5.953, 7.926], [3.85, 1.557, 8.678], [6.113, 4.17, 6.427], [1.857, 0.753, 11.541], [8.408, 7.45, 9.906], [8.8, 7.918, 14.438], [4.976, 0.944, 16.616], [1.891, 1.73, 6.321], [5.171, 9.845, 7.606], [3.133, 1.808, 11.404], [8.015, 0.734, 7.137], [0.844, 2.901, 6.825], [8.244, 7.793, 12.952], [9.223, 9.119, 5.97], [2.683, 10.059, 7.753], [0.941, 3.118, 8.439], [0.26, 9.517, 9.624], [7.16, 8.292, 9.367], [2.395, 0.167, 6.266], [5.292, 5.682, 11.652], [4.953, 0.281, 12.434], [8.362, 2.306, 6.958], [2.527, 9.912, 12.2], [4.749, 7.971, 5.549], [0.517, 7.113, 6.087], [4.431, 6.442, 5.934], [0.369, 8.193, 10.554], [0.293, 8.938, 8.086], [9.863, 4.503, 14.928], [5.069, 9.499, 6.007], [4.659, 5.497, 14.152], [5.985, 9.094, 20.275], [9.386, 8.15, 19.439], [3.825, 9.101, 22.752], [4.942, 7.352, 23.041], [6.307, 0.35, 24.514], [2.531, 4.232, 20.091], [3.823, 5.606, 22.753], [4.94, 0.351, 23.038], [9.624, 3.594, 11.908], [0.01, 1.912, 18.798], [7.606, 9.095, 24.142], [3.825, 2.103, 22.751], [4.796, 2.57, 18.622], [9.075, 5.598, 22.753], [6.351, 2.095, 22.555], [8.75, 0.345, 24.564], [0.42, 5.631, 18.368], [8.816, 0.899, 19.584], [2.357, 9.1, 24.146], [0.98, 5.458, 20.314], [3.501, 3.853, 24.565], [5.773, 2.708, 12.055], [7.466, 9.746, 15.784], [8.75, 3.844, 24.563], [4.94, 3.854, 23.039], [8.755, 7.347, 24.57], [7.602, 2.095, 24.14], [7.215, 0.844, 16.861], [0.662, 2.206, 15.188], [10.496, 10.025, 15.666], [2.354, 2.102, 24.141], [3.221, 4.2, 14.627], [1.058, 3.852, 24.515], [9.076, 9.095, 22.752], [1.847, 8.86, 20.533], [7.807, 2.484, 20.088], [10.194, 7.347, 23.044], [10.19, 3.847, 23.04], [1.105, 9.09, 22.562], [7.605, 5.596, 24.142], [0.676, 8.967, 18.993], [4.21, 5.544, 20.108], [3.506, 7.354, 24.572], [1.235, 2.014, 20.428], [6.734, 0.583, 18.766], [5.008, 3.853, 20.983], [8.658, 7.755, 17.572], [6.353, 9.093, 22.558], [6.313, 7.347, 24.515], [5.891, 2.185, 20.263], [0.054, 3.772, 20.941], [6.308, 3.85, 24.513], [2.354, 5.602, 24.145], [5.114, 7.371, 20.906], [1.101, 2.095, 22.557], [10.247, 0.575, 20.958], [0.155, 1.161, 16.81], [6.352, 5.597, 22.557], [8.523, 5.036, 16.988], [1.103, 5.596, 22.559], [8.751, 2.15, 16.448], [3.924, 8.677, 16.253], [3.5, 0.353, 24.564], [9.074, 2.094, 22.749], [9.052, 10.469, 17.729], [1.063, 7.346, 24.52], [1.059, 0.352, 24.514], [0.064, 7.407, 20.935], [8.018, 3.759, 15.392], [2.052, 0.888, 17.377], [10.19, 0.346, 23.04], [7.678, 3.111, 12.059], [6.15, 6.491, 16.528], [8.424, 6.396, 19.702], [3.762, 6.239, 18.194], [5.227, 0.357, 20.925], [3.91, 2.487, 13.818], [8.068, 9.428, 20.217], [8.265, 9.291, 12.297], [2.557, 6.924, 20.458], [3.556, 10.261, 17.386], [6.317, 7.906, 18.575], [0.806, 3.957, 10.297], [1.624, 4.058, 13.304], [0.726, 1.456, 12.454], [2.338, 0.352, 20.452], [0.152, 2.98, 13.551], [0.195, 5.589, 16.471], [7.049, 4.559, 13.522], [9.286, 6.814, 12.181], [8.506, 2.53, 13.819], [6.771, 7.13, 13.14], [9.151, 8.813, 16.022], [6.376, 2.898, 16.404], [4.832, 7.472, 17.398], [0.124, 7.334, 16.051], [1.853, 5.18, 15.828], [7.391, 6.097, 18.171]]}, "structure_after_r2SCAN": {"cell_angstrom": [10.5, 10.5, 30.0], "elements": "Si O O Si O O Si O O O O O O O O O O O Si Si O Si O O O O Si Si O O Si O O Si Si O Si O Si Si O O O O Si Si O O O O O O O Si Si O O O Si Si Si O O Si O O O Si O O O Si O Hf Hf O Hf O O O Hf O O Hf O O O O O O Hf Hf Hf O O O O Hf O Hf Hf O O Hf Hf O O Hf O Hf Hf O Hf O Hf O Hf O O O O O Hf O O Hf O O O Hf O O O O O O O O O O O Hf O Hf Ta O O O O O O O O Sn O Sn O O O Ta Ta O O O O Ta O Ta O O Ta", "tags": "110110010111001001101111011001000100010100000111100100100011011010001010111222122112212221121211222211121221122221121111221122121121211221221112111111111111111111111111111", "positions_angstrom": [[4.215, 9.596, 11.644], [3.542, 6.604, 10.006], [6.627, 9.704, 5.572], [8.243, 10.184, 11.081], [10.493, 5.68, 9.816], [6.718, 4.893, 7.766], [4.509, 2.993, 8.479], [5.916, 2.904, 9.264], [7.6, 8.615, 7.863], [9.444, 10.198, 9.984], [5.976, 7.277, 9.635], [6.994, 9.577, 10.236], [5.556, 5.339, 5.428], [1.045, 4.351, 6.089], [4.177, 9.769, 10.01], [8.348, 3.036, 8.429], [1.243, 9.675, 5.702], [7.848, 4.278, 10.397], [6.128, 5.656, 13.183], [0.204, 8.68, 6.479], [4.679, 8.081, 11.879], [4.647, 1.762, 12.39], [4.753, 8.832, 18.998], [6.739, 5.12, 18.803], [4.457, 6.346, 7.548], [8.045, 1.232, 11.462], [4.927, 6.894, 10.816], [7.862, 9.688, 6.648], [9.864, 2.401, 6.392], [4.312, 3.267, 16.351], [4.021, 10.445, 8.588], [7.293, 3.114, 5.98], [2.915, 6.08, 5.455], [5.47, 2.41, 16.993], [3.371, 5.82, 8.611], [4.822, 3.277, 6.899], [7.117, 3.914, 9.009], [1.435, 0.137, 10.09], [1.555, 5.878, 6.345], [9.868, 6.957, 10.58], [3.652, 4.265, 9.028], [3.831, 10.454, 5.468], [1.917, 5.953, 7.926], [3.85, 1.557, 8.678], [6.113, 4.17, 6.427], [2.051, 0.702, 11.53], [8.54, 7.379, 9.779], [9.241, 7.739, 14.384], [5.59, 0.756, 16.734], [1.891, 1.73, 6.321], [5.171, 9.845, 7.606], [3.347, 1.726, 11.343], [8.015, 0.734, 7.137], [0.844, 2.901, 6.825], [8.457, 7.668, 13.007], [9.223, 9.119, 5.97], [2.683, 10.059, 7.753], [0.941, 3.118, 8.439], [0.358, 9.492, 9.638], [7.24, 8.226, 9.372], [2.395, 0.167, 6.266], [5.516, 5.633, 11.641], [5.184, 0.201, 12.331], [8.362, 2.306, 6.958], [2.71, 9.864, 12.193], [4.749, 7.971, 5.549], [0.517, 7.113, 6.087], [4.431, 6.442, 5.934], [0.481, 8.139, 10.529], [0.293, 8.938, 8.086], [10.285, 4.512, 14.669], [5.069, 9.499, 6.007], [4.898, 5.326, 14.156], [6.942, 8.92, 20.167], [10.357, 7.92, 19.211], [4.757, 8.94, 22.56], [5.874, 7.192, 22.848], [7.239, 0.189, 24.321], [3.322, 4.052, 19.905], [4.755, 5.446, 22.56], [5.872, 0.191, 22.846], [9.864, 3.38, 11.586], [0.828, 1.798, 18.559], [8.538, 8.935, 23.949], [4.757, 1.943, 22.558], [5.584, 2.491, 18.578], [10.007, 5.438, 22.56], [7.283, 1.935, 22.362], [9.682, 0.185, 24.371], [0.993, 5.874, 18.288], [9.715, 0.721, 19.397], [3.289, 8.939, 23.953], [1.82, 5.354, 20.194], [4.433, 3.693, 24.372], [5.955, 2.669, 11.985], [8.104, 9.75, 15.582], [9.682, 3.684, 24.37], [5.872, 3.694, 22.846], [9.687, 7.187, 24.377], [8.534, 1.934, 23.947], [7.839, 0.769, 16.752], [1.391, 2.388, 14.992], [11.038, 10.103, 15.245], [3.286, 1.941, 23.948], [3.521, 3.976, 14.703], [1.99, 3.692, 24.322], [10.008, 8.935, 22.559], [2.874, 8.706, 20.329], [8.712, 2.295, 19.916], [11.126, 7.187, 22.852], [11.122, 3.686, 22.847], [2.037, 8.93, 22.369], [8.537, 5.436, 23.949], [1.664, 8.818, 18.826], [5.043, 5.375, 20.014], [4.438, 7.194, 24.379], [2.076, 1.991, 20.203], [7.568, 0.422, 18.658], [5.896, 3.702, 20.806], [9.453, 7.688, 17.351], [7.285, 8.933, 22.365], [7.245, 7.187, 24.322], [6.795, 2.019, 20.148], [0.882, 3.653, 20.712], [7.24, 3.69, 24.32], [3.286, 5.442, 23.952], [6.033, 7.192, 20.726], [2.033, 1.935, 22.364], [11.218, 0.453, 20.731], [0.861, 1.133, 16.547], [7.284, 5.437, 22.364], [9.168, 5.024, 16.853], [2.035, 5.435, 22.366], [9.362, 2.154, 16.256], [4.416, 8.674, 16.389], [4.432, 0.193, 24.371], [10.006, 1.934, 22.556], [9.832, 10.397, 17.447], [1.995, 7.186, 24.327], [1.991, 0.191, 24.322], [0.91, 7.219, 20.755], [8.51, 3.734, 15.391], [2.716, 0.772, 16.86], [11.122, 0.186, 22.847], [7.834, 3.008, 12.124], [6.718, 6.433, 16.374], [9.018, 6.43, 19.551], [4.426, 6.089, 18.119], [6.113, 0.167, 20.746], [4.161, 2.307, 13.791], [9.035, 9.244, 19.96], [8.466, 9.154, 12.307], [3.41, 6.766, 20.389], [4.079, 10.21, 17.7], [7.01, 7.916, 18.337], [-0.36, 3.812, 9.765], [2.048, 4.102, 13.073], [0.943, 1.449, 12.4], [3.295, 0.364, 19.768], [0.626, 3.088, 13.475], [0.643, 5.723, 16.41], [7.311, 4.494, 13.419], [9.358, 6.657, 12.073], [8.856, 2.546, 13.668], [6.971, 7.056, 13.232], [9.799, 8.849, 15.816], [6.911, 2.749, 16.23], [5.39, 7.404, 17.323], [0.839, 7.386, 15.762], [2.202, 4.973, 15.874], [8.006, 6.15, 18.022]]}, "run_times": ["melt and quench of 2 cells with the learned potential PET-MAD, 64 runs (171 atoms): 2,475 to 5,397 s each on 4 vCPUs (AMD EPYC, Intel Xeon).", "r²SCAN relaxation, 128 runs (171 atoms): 139 to 2,448 s each on 16 vCPUs (AMD EPYC, Intel Xeon).", "HSE06 single point, 4 runs (171 atoms): 484 to 1,053 s each on 16 vCPUs (AMD EPYC, Intel Xeon)."]}